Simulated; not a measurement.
{"formula": "CrFe2Rh9", "space_group": "P4/mmm", "property": "Bader charges", "method": {"name": "r²SCAN, with Bader's analysis of the density", "program": "our DFT code", "known_error": "In our tests on over 100 crystals, our DFT code's and VASP's mean charges of an element differed by 0.01 e in the median, and by about 0.3 e at most, in perchlorates, where our DFT code's match a calculation with all the electrons."}, "notes": ["Sites are numbered by element in the order of the structure's list, and are given only where an element's atoms differ by 0.05 e or more.", "A Bader charge is not an oxidation state: in a salt it's usually smaller, and in an alloy it also counts how the atoms share the space.", "Our own script averages the atoms' charges, and gives any maximum of the density on a bond between two like atoms of a non-metal or metalloid to those atoms.", "Electrons between the atoms, as in an electride, count as an atom's unless the density has a maximum there.", "The remaining notes are on the crystal's structure and ground state.", "r²SCAN puts the magnetic metals Cr, Fe and Co too low in energy beside many of their compounds, so one that has been made can seem unstable, most of all where that element is among its competing phases.", "r²SCAN can give a metal moments that are too large, or that the real one lacks, and can choose the wrong order."], "structure": {"cell": {"a": 3.775, "c": 11.367}, "sites": [["Cr", "1a", 0, 0, 0], ["Fe", "2g", 0, 0, 0.3355], ["Rh", "1c", 0.5, 0.5, 0], ["Rh", "2e", 0, 0.5, 0.5], ["Rh", "2h", 0.5, 0.5, 0.3325], ["Rh", "4i", 0, 0.5, 0.1657]], "relaxed_in": "r²SCAN", "starting_structure": "a calculated one from the Alexandria database"}, "values": {"mean_charges_e": {"Cr": 1.04, "Fe": 0.78, "Rh": -0.29}, "charges_of_unlike_sites_e": {"Rh1": -0.32, "Rh2": -0.27, "Rh3": -0.27, "Rh4": -0.3}, "mean_basin_volumes_Å3": {"Cr": 9.5, "Fe": 9.9, "Rh": 14.7}}, "ground_state": {"method": "r²SCAN", "program": "our DFT code", "energy_above_hull_meV_per_atom": 9, "magnetic_order": "ferrimagnetic"}, "run_times": {"this_property": ["Our DFT code, r²SCAN single point with Bader charges (12 atoms, 486 k-points, spin-polarised): 33 s on 16 vCPUs (AMD EPYC)."]}}